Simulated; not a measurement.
{"material": "amorphous Si₀.₉Al₀.₁O₁.₆₇N₀.₁₉ on 4H-SiC", "family": "amorphous insulators on GaN and silicon carbide", "design": {"channel": "4H-SiC", "host": "Si", "guest": "Al", "share": 0.1, "nitrogen": 0.1}, "what": "one cell of amorphous Si₀.₉Al₀.₁O₁.₆₇N₀.₁₉", "formula": "Al4N8O68Si37", "method": "Quenched from the melt with the learned potential PET-MAD, which also gave the vibrations, and relaxed with its cell in r²SCAN (our DFT code). The gap with vibrations is from one snapshot, so its difference from the gap at rest is noisy. A gap is at Γ. It passes over one filled level for every 20 anions, and up to as many empty ones that are spread over fewer than ten atoms. The optical permittivity is from r²SCAN in VASP.", "check_against_measurements": {"summary": "Barriers for holes were compared with 18 photoemission values from three groups, mostly of simple oxides on GaN. A change of insulator within one group's values was 0.63 eV off, against 1.03 eV for predicting no change, but among the metal oxides alone it was hardly better than predicting no change. Barriers for electrons failed the same check (1.6 eV off, no better than no change), and oxynitrides, the interface's own dipole and the other properties are unchecked.", "properties": {"barrier for holes": {"bar": "missed, with an error in a change of 0.63 eV, where 0.5 was allowed and predicting no change gives 1.03", "least_change_taken_as_resolved": "0.65 eV"}}, "failed": {"barrier for electrons": "an error in a change of 1.63 eV, against a bar of 0.50 and 1.60 for predicting no change"}}, "known_limit": "Against 12 measured cases on GaN and SiC, ten of this method's conduction edges were within about 0.8 eV, as often high as low. MgO's was about 3 eV too low, and that of an oxide of Al and Ti 1.5 eV too high. So a change in the barrier for electrons between insulators was no better than predicting none.", "caveats": ["By our own rule, a cell is partly crystallised if its cations' strongest Bragg peak is over half a perfect crystal's. Glassy ones have 0.15 to 0.4 of it, and some lie between.", "The hybrid's gaps of these glasses can miss those of real films by about 2 eV either way. Silica's is 9.9 eV against a measured 8.9 (Afanas'ev and Stesmans, 2000), and MgO's barriers on GaN are 2.3 eV for holes and 0.1 for electrons, against a measured 1.2 and 2.8 (Supardan and colleagues, 2019)."], "quench_ps": 13.8, "partly_crystallised": false, "density_g_cm3": 2.211, "optical_permittivity_zz": 2.245, "gap_ev": {"r2scan": 5.06, "hse06": 5.974, "dielectric_dependent_pbe0": 8.49, "dielectric_dependent_pbe0_with_vibrations": 8.168}, "cations": {"Al": {"anions_around": 3.75, "median_bond_angstrom": 1.758}, "Si": {"anions_around": 3.973, "median_bond_angstrom": 1.624}}, "largest_force_left_ev_angstrom": 0.053, "structure_from_learned_potential": {"lattice_angstrom": [[12.165, 0.0, 0.0], [0.0, 12.165, 0.0], [0.0, 0.0, 12.165]], "sites_fractional": [["N", 0.8798, 0.0819, 0.9799], ["O", 0.2911, 0.2362, 0.792], ["N", 0.469, 0.0028, 0.0937], ["O", 0.2265, 0.7436, 0.2659], ["N", 0.7418, 0.4621, 0.4515], ["O", 0.557, 0.1716, 0.2105], ["O", 0.9935, 0.6603, 0.7279], ["Si", 0.8354, 0.3877, 0.9101], ["O", 0.0393, 0.4672, 0.2012], ["O", 0.8127, 0.8643, 0.5611], ["O", 0.4604, 0.1738, 0.5789], ["N", 0.2134, 0.7054, 0.4592], ["O", 0.4185, 0.363, 0.9314], ["O", 0.4335, 0.7792, 0.0412], ["Si", 0.2467, 0.7225, 0.7954], ["O", 0.3415, 0.6701, 0.8688], ["Si", 0.5689, 0.653, 0.6962], ["Si", 0.3091, 0.9594, 0.7889], ["O", 0.0788, 0.567, 0.5551], ["O", 0.1791, 0.1433, 0.9494], ["O", 0.2183, 0.2363, 0.1375], ["Si", 0.0892, 0.4271, 0.3197], ["Si", 0.4956, 0.2874, 0.2367], ["Si", 0.8734, 0.6117, 0.989], ["Si", 0.5761, 0.8918, 0.593], ["O", 0.0261, 0.2628, 0.0314], ["Si", 0.4222, 0.9072, 0.0194], ["O", 0.9544, 0.1888, 0.3826], ["O", 0.5322, 0.5435, 0.9858], ["Si", 0.5635, 0.0407, 0.1804], ["Si", 0.9073, 0.2013, 0.0454], ["Si", 0.0074, 0.7501, 0.8279], ["O", 0.2825, 0.0744, 0.538], ["O", 0.2216, 0.6533, 0.6864], ["O", 0.9276, 0.6344, 0.1065], ["O", 0.2068, 0.3558, 0.9482], ["Al", 0.7878, 0.9642, 0.2567], ["O", 0.4648, 0.3879, 0.6067], ["N", 0.7028, 0.4318, 0.8732], ["O", 0.3507, 0.9432, 0.9151], ["Si", 0.9803, 0.3018, 0.7159], ["O", 0.9684, 0.2455, 0.5943], ["Si", 0.759, 0.568, 0.538], ["N", 0.8597, 0.3137, 0.7884], ["O", 0.9788, 0.4191, 0.3979], ["Al", 0.8802, 0.9705, 0.8615], ["O", 0.2949, 0.5119, 0.5552], ["O", 0.8931, 0.1864, 0.1771], ["O", 0.8351, 0.0195, 0.7376], ["Si", 0.1822, 0.1602, 0.8174], ["Si", 0.9601, 0.5761, 0.2176], ["Si", 0.848, 0.1907, 0.3011], ["Al", 0.7125, 0.3275, 0.7677], ["O", 0.8481, 0.5305, 0.2726], ["O", 0.372, 0.2657, 0.2818], ["O", 0.981, 0.8776, 0.813], ["O", 0.6326, 0.2775, 0.5109], ["Si", 0.5375, 0.2763, 0.604], ["O", 0.0783, 0.0701, 0.499], ["O", 0.073, 0.2229, 0.7746], ["Si", 0.9664, 0.1443, 0.5065], ["Si", 0.6706, 0.3481, 0.4054], ["O", 0.8784, 0.935, 0.1529], ["O", 0.4941, 0.3674, 0.1297], ["O", 0.3543, 0.5337, 0.0661], ["O", 0.2214, 0.118, 0.3305], ["Si", 0.7584, 0.8061, 0.4547], ["Si", 0.1959, 0.0478, 0.441], ["O", 0.5609, 0.7859, 0.6707], ["O", 0.4532, 0.5931, 0.6762], ["O", 0.9188, 0.7084, 0.916], ["O", 0.0244, 0.4297, 0.7072], ["O", 0.6158, 0.8336, 0.4672], ["Si", 0.3072, 0.3521, 0.8577], ["O", 0.1585, 0.3165, 0.3254], ["Si", 0.2737, 0.8045, 0.3782], ["O", 0.9116, 0.4921, 0.9407], ["Si", 0.2046, 0.6117, 0.5627], ["O", 0.555, 0.9726, 0.3015], ["O", 0.1784, 0.5229, 0.3478], ["Si", 0.8093, 0.9815, 0.0505], ["O", 0.7801, 0.9045, 0.948], ["O", 0.6116, 0.6394, 0.8204], ["O", 0.6616, 0.9864, 0.6247], ["O", 0.7395, 0.6123, 0.9937], ["O", 0.4059, 0.0157, 0.716], ["Si", 0.1538, 0.6536, 0.338], ["O", 0.2836, 0.8398, 0.7424], ["O", 0.6551, 0.5917, 0.6166], ["Si", 0.1564, 0.253, 0.0215], ["O", 0.2026, 0.0374, 0.7722], ["Si", 0.2436, 0.2332, 0.2675], ["O", 0.4076, 0.8176, 0.364], ["O", 0.6026, 0.2623, 0.7177], ["N", 0.4707, 0.9537, 0.5238], ["O", 0.8242, 0.302, 0.0107], ["O", 0.7741, 0.0855, 0.327], ["O", 0.0263, 0.6611, 0.2984], ["Si", 0.849, 0.4314, 0.3619], ["Si", 0.4022, 0.0573, 0.5888], ["Si", 0.6504, 0.5526, 0.9149], ["Si", 0.9916, 0.5494, 0.6548], ["O", 0.782, 0.8501, 0.3371], ["Al", 0.4029, 0.6483, 0.9925], ["O", 0.8602, 0.0695, 0.5353], ["N", 0.7829, 0.311, 0.3282], ["Si", 0.5048, 0.9007, 0.3987], ["O", 0.777, 0.6775, 0.465], ["O", 0.6913, 0.0064, 0.1392], ["O", 0.1354, 0.7358, 0.8671], ["Si", 0.4455, 0.4432, 0.0344], ["Si", 0.7981, 0.9874, 0.6186], ["O", 0.2179, 0.9219, 0.4033], ["O", 0.8663, 0.5402, 0.6103], ["Si", 0.3819, 0.4823, 0.6512], ["O", 0.3177, 0.4445, 0.7625], ["O", 0.5619, 0.3569, 0.329]]}, "structure_after_r2scan": {"lattice_angstrom": [[11.953, 0.169, 0.127], [0.169, 11.883, 0.018], [0.127, 0.018, 12.417]], "sites_fractional": [["N", 0.8815, 0.077, 0.9886], ["O", 0.3035, 0.2232, 0.7971], ["N", 0.4713, 0.9957, 0.0981], ["O", 0.2302, 0.7515, 0.2704], ["N", 0.7311, 0.4755, 0.4392], ["O", 0.5531, 0.1651, 0.2198], ["O", 0.9827, 0.6642, 0.7103], ["Si", 0.8347, 0.3836, 0.9209], ["O", 0.0342, 0.483, 0.1892], ["O", 0.813, 0.8701, 0.5771], ["O", 0.4669, 0.1786, 0.5796], ["N", 0.2087, 0.7016, 0.4575], ["O", 0.4248, 0.3567, 0.9307], ["O", 0.4211, 0.7744, 0.0359], ["Si", 0.2427, 0.7124, 0.7924], ["O", 0.3247, 0.6488, 0.8731], ["Si", 0.5667, 0.6561, 0.6992], ["Si", 0.323, 0.9515, 0.7864], ["O", 0.0791, 0.5554, 0.5516], ["O", 0.1812, 0.1325, 0.9481], ["O", 0.2189, 0.2228, 0.1319], ["Si", 0.0811, 0.4366, 0.3043], ["Si", 0.4922, 0.2874, 0.2373], ["Si", 0.8675, 0.6162, 0.9875], ["Si", 0.5716, 0.8968, 0.5944], ["O", 0.0261, 0.2627, 0.0275], ["Si", 0.4259, 0.9058, 0.0177], ["O", 0.9454, 0.2021, 0.3941], ["O", 0.5251, 0.5428, 0.9856], ["Si", 0.5637, 0.0329, 0.1848], ["Si", 0.909, 0.1983, 0.0528], ["Si", 0.9953, 0.75, 0.8128], ["O", 0.2804, 0.0918, 0.5379], ["O", 0.2175, 0.6506, 0.6809], ["O", 0.9242, 0.6568, 0.0969], ["O", 0.2106, 0.349, 0.9458], ["Al", 0.7957, 0.9641, 0.2632], ["O", 0.4835, 0.3941, 0.6079], ["N", 0.7018, 0.4297, 0.8775], ["O", 0.373, 0.9492, 0.9071], ["Si", 0.9859, 0.3009, 0.7239], ["O", 0.9697, 0.2509, 0.6026], ["Si", 0.7601, 0.5658, 0.5384], ["N", 0.8677, 0.3084, 0.8029], ["O", 0.9687, 0.4358, 0.3822], ["Al", 0.8691, 0.9745, 0.8662], ["O", 0.3014, 0.5068, 0.5548], ["O", 0.9083, 0.1841, 0.1835], ["O", 0.8134, 0.0311, 0.7501], ["Si", 0.1901, 0.1509, 0.8192], ["Si", 0.9548, 0.5971, 0.2076], ["Si", 0.8503, 0.1983, 0.3018], ["Al", 0.7209, 0.3241, 0.774], ["O", 0.8381, 0.5531, 0.2599], ["O", 0.3634, 0.2726, 0.2757], ["O", 0.9661, 0.8808, 0.8026], ["O", 0.642, 0.2752, 0.4992], ["Si", 0.5531, 0.2757, 0.5991], ["O", 0.0741, 0.0713, 0.4987], ["O", 0.0831, 0.2183, 0.7736], ["Si", 0.9613, 0.1518, 0.5132], ["Si", 0.6664, 0.355, 0.3969], ["O", 0.8845, 0.925, 0.1581], ["O", 0.4998, 0.3606, 0.1266], ["O", 0.346, 0.5237, 0.0694], ["O", 0.2197, 0.1185, 0.331], ["Si", 0.7704, 0.8108, 0.4689], ["Si", 0.197, 0.0534, 0.4442], ["O", 0.5571, 0.7921, 0.6748], ["O", 0.4494, 0.5979, 0.6802], ["O", 0.9065, 0.7006, 0.8975], ["O", 0.0292, 0.4307, 0.716], ["O", 0.6233, 0.8315, 0.4748], ["Si", 0.3147, 0.3443, 0.8569], ["O", 0.1427, 0.3172, 0.3062], ["Si", 0.2792, 0.8011, 0.3839], ["O", 0.9093, 0.4885, 0.9553], ["Si", 0.2035, 0.606, 0.5601], ["O", 0.5589, 0.9594, 0.3013], ["O", 0.1755, 0.5259, 0.3353], ["Si", 0.8134, 0.9736, 0.0587], ["O", 0.7798, 0.8992, 0.9579], ["O", 0.6075, 0.6406, 0.821], ["O", 0.6514, 0.9964, 0.6255], ["O", 0.731, 0.6159, 0.9956], ["O", 0.4124, 0.0109, 0.7058], ["Si", 0.1509, 0.6605, 0.3348], ["O", 0.3017, 0.8265, 0.7493], ["O", 0.6562, 0.5954, 0.6186], ["Si", 0.1586, 0.2456, 0.0185], ["O", 0.2088, 0.0256, 0.7728], ["Si", 0.2375, 0.2312, 0.26], ["O", 0.4168, 0.8013, 0.3729], ["O", 0.6244, 0.2573, 0.7057], ["N", 0.4682, 0.9554, 0.5175], ["O", 0.8179, 0.2986, 0.0218], ["O", 0.7768, 0.091, 0.327], ["O", 0.0233, 0.6766, 0.2903], ["Si", 0.8382, 0.4489, 0.345], ["Si", 0.4021, 0.0639, 0.5844], ["Si", 0.6459, 0.5543, 0.9164], ["Si", 0.9888, 0.5434, 0.6503], ["O", 0.8, 0.8574, 0.355], ["Al", 0.389, 0.6407, 0.9937], ["O", 0.8538, 0.0792, 0.548], ["N", 0.7783, 0.3238, 0.3115], ["Si", 0.5097, 0.8921, 0.4013], ["O", 0.7991, 0.6802, 0.4795], ["O", 0.6961, 0.002, 0.1471], ["O", 0.1238, 0.7358, 0.853], ["Si", 0.4448, 0.4362, 0.0344], ["Si", 0.7897, 0.997, 0.6305], ["O", 0.2308, 0.9242, 0.4155], ["O", 0.8638, 0.5171, 0.6084], ["Si", 0.3873, 0.4813, 0.6518], ["O", 0.3233, 0.4347, 0.7594], ["O", 0.5518, 0.3601, 0.3291]]}, "run_times": ["r²SCAN and HSE06 on the channel's crystal in our DFT code (8 atoms): 8 s on 16 vCPUs (Intel Xeon).", "melt, quench and vibrations of the glass with PET-MAD, 6 runs (117 atoms): 2,857 to 3,039 s each on 4 vCPUs (AMD EPYC).", "r²SCAN relaxation of the glass in our DFT code, 6 runs (117 atoms): 100 to 266 s each on 16 vCPUs (AMD EPYC, Intel Xeon).", "levels of the glass in our DFT code, once with HSE06 and twice with dielectric-dependent PBE0, 6 runs (117 atoms): 205 to 927 s each on 16 vCPUs (AMD EPYC, Intel Xeon).", "melt and quench of the insulator on the channel with PET-MAD, 10 runs (291 atoms): 1,005 to 1,940 s each on 16 vCPUs (AMD EPYC, Intel Xeon).", "r²SCAN relaxation of the stack in our DFT code, 10 runs (387 atoms): 140 to 249 s each on 16 vCPUs (AMD EPYC, Intel Xeon)."]}